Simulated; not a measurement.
{"reaction": "Mo(MeCp)(CO)2(NO) → Mo(CO)2(NO) + MeCp", "what": "Loss of MeCp from dicarbonyl(methylcyclopentadienyl)(nitrosyl)molybdenum as a radical, in the gas", "ligands": {"MeCp": "methylcyclopentadienyl", "CO": "carbonyl", "NO": "nitrosyl"}, "about": "Each species is calculated as one uncharged molecule in vacuum, in its lowest form found, whatever its form in a real solid, liquid or vapour. Molecules are chosen to fill series, and some have never been made.", "series": ["Loss of X from Mo(CO)2(NO)X as a radical, in the gas"], "method": {"program": "The DFT code, in Gaussian basis sets, with all electrons and scalar relativity (X2C).", "structures": "Shapes, conformers and spins were searched with the learned potential OrbMol-v2. The lowest few of each spin were then relaxed in PBE0-D3(BJ), which also gave the harmonic vibrations. That used x2c-TZVPPall on C and H, and the energies' basis on other atoms.", "energies": "Single points on those structures, each with a search for lower electronic states, in x2c-TZVPPall (quadruple zeta from K on) with added diffuse functions, and with no counterpoise correction. Open shells are unrestricted, and so is a singlet where that lowers it. Each species has the spin that is lowest in ωB97M-V, which is the main method. ωB97M(2) is a double hybrid. Its second-order term can fail badly for a partly filled d shell, above all in the first row.", "CCSD(T)": "On restricted Hartree–Fock orbitals, in x2c-TZVPPall, plus MP2's change on going to x2c-QZVPPall with added diffuse functions. Hf to Hg instead have cc-pwCVTZ-PP and cc-pwCVQZ-PP, with core potentials. The valence is correlated, with any shells just under it, and the rest is frozen. It isn't extrapolated to a complete basis. Where CCSD(T)'s reference wasn't Hartree–Fock's lowest determinant, both runs of MP2 kept that reference, by maximum overlap. ", "thermal_terms": "An ideal gas at 1 bar, of rigid rotors with PBE0-D3(BJ)'s unscaled harmonic vibrations. The entropy of modes under about 100 cm⁻¹ is damped by Grimme's formula. Only one conformer counts, so entropies and free energies of floppy molecules are rough. All the methods share these terms, and the spin–orbit shift.", "charges_and_bond_orders": "Intrinsic charges and spin populations come from the DFT code's own form of intrinsic atomic orbitals, and bond orders are Wiberg–Mayer indices in similar orbitals.", "spin_orbit_coupling": "Its shift is that of self-consistent two-component PBE0, in a triple-zeta basis with spin–orbit core potentials on heavy atoms. A light degenerate radical has its first-order lowering instead, and a free F, Cl or Br atom has its hydride's shift plus that lowering (an atom's from the DFT code's built-in PBE atom)."}, "check_against_measurements": "This reaction counts as unchecked, as the check had too few cases like it. On 30 measured transition metals' bond enthalpies (nearly all to F, Cl or methyl, and none of them to Zr or Hf), ωB97M-V is off by a mean of 18 kJ/mol (4.8%), and passes the marks that were set beforehand.", "check_of_the_search": "Of 139 random reactions that were searched again, with 2.5 times the effort and other random starts, 0 of 263 species and 2 of 32 saddles came out over 4 kJ/mol lower. The largest fall in a barrier was 41 kJ/mol (13%). The reaction enthalpies moved by a mean of 0.1 kJ/mol (0.04%). That leaves out 1 whose repeat hadn't ended.", "doubts": ["Some of these results are doubtful; see the notes after them."], "products_less_reactants": {"enthalpy_at_298_K_kJ_per_mol": {"ωB97M-V": 495.6, "PBE0-D3(BJ)": 476.7, "r²SCAN-D4": 463.8, "ωB97M(2)": 534.6, "CCSD(T)": 514.5}, "agreement": "The 5 values agree on its sign. They span 71 kJ/mol, or 14% of ωB97M-V's.", "its_parts_kJ_per_mol": {"ωB97M-V electronic energy": 511.1, "spin–orbit shift": -0.4, "PBE0-D3(BJ) zero-point energy": -18.1, "heating to 298 K": 2.9}, "PBE0-D3(BJ)_entropy_at_298_K_J_per_mol_K": 215, "ωB97M-V_Gibbs_energy_at_1_bar_kJ_per_mol": {"298 K": 432, "500 K": 386, "700 K": 342}, "D3(BJ)_dispersion's_part_of_PBE0's_value_kJ_per_mol": 19.5}, "the_broken_bond_in_PBE0-D3(BJ)": {"ligand": "MeCp", "binds": "by 5 of its 5 possible donor atoms", "distances_Å": {"Mo–C": [2.34, 2.347, 2.359, 2.37, 2.391]}, "sum_of_those_bonds'_orders": 1.09, "ligand's_intrinsic_charge_e": -0.3, "ligand's_Bader_charge_e": -0.36, "electronic_energy_to_part_the_unrelaxed_fragments_kJ_per_mol": 551, "their_relaxation_afterwards_kJ_per_mol": {"the rest": -35, "the ligand": -22}}, "ceilings_on_the_rate": {"method": "A rough ceiling, as no path was searched: the equilibrium constant, times the rate at which the two products would rejoin if every collision of hard spheres 5 Å across did so, and at most kT/h. A barrier to rejoining, a change of spin or the need to line up makes the real rate lower, perhaps by powers of ten. It's the forward rate alone, in the high-pressure limit, so a small molecule at a reactor's pressure can be far slower, and a surface far faster. The rates aren't checked against measurements, and an error of 10 kJ/mol changes one 8-fold at 300 °C. The methods share their entropies, whose error can be tenfold too, and isn't in the spread.", "200 °C": {"log10_of_the_rate_per_s": {"ωB97M-V": -33.6, "PBE0-D3(BJ)": -31.5, "r²SCAN-D4": -30.1, "ωB97M(2)": -37.9, "CCSD(T)": -35.7}, "spread_across_methods_in_powers_of_ten": 7.8, "in_ωB97M-V": {"set_by": "the products' parting", "ΔH_kJ_per_mol": 495, "log10_of_the_prefactor_of_exp(−ΔH/RT)_per_s": 21.0}}, "300 °C": {"log10_of_the_rate_per_s": {"ωB97M-V": -24.1, "PBE0-D3(BJ)": -22.3, "r²SCAN-D4": -21.2, "ωB97M(2)": -27.6, "CCSD(T)": -25.8}, "spread_across_methods_in_powers_of_ten": 6.4, "in_ωB97M-V": {"set_by": "the products' parting", "ΔH_kJ_per_mol": 494, "log10_of_the_prefactor_of_exp(−ΔH/RT)_per_s": 21.0}}, "400 °C": {"log10_of_the_rate_per_s": {"ωB97M-V": -17.3, "PBE0-D3(BJ)": -15.9, "r²SCAN-D4": -14.9, "ωB97M(2)": -20.4, "CCSD(T)": -18.8}, "spread_across_methods_in_powers_of_ten": 5.5, "in_ωB97M-V": {"set_by": "the products' parting", "ΔH_kJ_per_mol": 493, "log10_of_the_prefactor_of_exp(−ΔH/RT)_per_s": 20.9}}}, "species": [{"species": "Mo(MeCp)(CO)2(NO)", "name": "dicarbonyl(methylcyclopentadienyl)(nitrosyl)molybdenum", "formula": "C8H7MoNO3", "spin": "singlet", "spins_tried": ["singlet", "triplet", "quintet"], "starts_relaxed": {"by the learned potential": 38, "by DFT, until clearly higher": 10}, "in_PBE0-D3(BJ)": {"bonds_to_the_centre": [{"ligand": "MeCp", "count": 1, "binds": "by 5 of its 5 possible donor atoms", "distances_Å": {"Mo–C": [2.34, 2.347, 2.359, 2.37, 2.391]}, "sum_of_those_bonds'_orders": 1.09, "ligand's_intrinsic_charge_e": -0.3}, {"ligand": "CO", "count": 2, "distances_Å": {"Mo–C": 1.977}, "bond_order": 1.01, "relaxed_force_constant_N_per_m": 275, "ligand's_intrinsic_charge_e": -0.07}, {"ligand": "NO", "count": 1, "distances_Å": {"Mo–N": 1.8}, "bond_order": 1.51, "relaxed_force_constant_N_per_m": 521, "ligand's_intrinsic_charge_e": -0.15}], "angles_degrees": {"C–Mo–C": [89], "C–Mo–MeCp": [121, 122], "C–Mo–N": [91], "MeCp–Mo–N": [131]}, "centre's_charge_e": {"intrinsic": 0.6, "Bader": 1.43}, "dipole_moment_D": 4.11, "highest_filled_level_eV": -6.32, "orbital_gap_eV": 4.58, "zero_point_energy_kJ_per_mol": 361.5, "entropy_at_298_K_J_per_mol_K": 477, "strongest_harmonic_infrared_bands_[cm⁻¹,km/mol]": [[482, 64], [823, 49], [1827, 1363], [2046, 1156], [2111, 744]], "atoms_Å": "Mo 0.000 0.000 0.000; C 1.151 0.583 -1.975; C 1.854 1.204 -0.911; C 2.095 2.667 -0.748; C 2.362 0.174 -0.081; C 1.985 -1.079 -0.636; C 1.234 -0.830 -1.806; H 0.664 1.098 -2.788; H 3.009 2.955 -1.273; H 2.213 2.936 0.301; H 1.275 3.254 -1.161; H 2.952 0.322 0.811; H 2.228 -2.050 -0.232; H 0.820 -1.574 -2.467; C -1.750 -0.435 -0.810; O -2.747 -0.708 -1.301; C -0.787 1.676 0.693; O -1.202 2.665 1.091; N -0.439 -0.876 1.510; O -0.676 -1.463 2.484"}}, {"species": "Mo(CO)2(NO)", "name": "dicarbonyl(nitrosyl)molybdenum", "formula": "C2MoNO3", "spin": "doublet", "⟨S²⟩_in_ωB97M-V": 0.79, "spins_tried": ["doublet", "quartet"], "starts_relaxed": {"by the learned potential": 34, "by DFT, until clearly higher": 13}, "in_PBE0-D3(BJ)": {"bonds_to_the_centre": [{"ligand": "CO", "count": 2, "distances_Å": {"Mo–C": 1.928}, "bond_order": 1.25, "relaxed_force_constant_N_per_m": 271, "ligand's_intrinsic_charge_e": -0.14}, {"ligand": "NO", "count": 1, "distances_Å": {"Mo–N": 1.791}, "bond_order": 1.56, "relaxed_force_constant_N_per_m": 453, "ligand's_intrinsic_charge_e": -0.2}], "angles_degrees": {"C–Mo–C": [83], "C–Mo–N": [91, 98]}, "centre's_charge_e": {"intrinsic": 0.41, "Bader": 1.18}, "centre's_intrinsic_spin_population": 0.3, "dipole_moment_D": 5.1, "highest_filled_level_eV": -5.39, "orbital_gap_eV": 2.53, "zero_point_energy_kJ_per_mol": 62.4, "entropy_at_298_K_J_per_mol_K": 371, "strongest_harmonic_infrared_bands_[cm⁻¹,km/mol]": [[494, 45], [598, 7], [1780, 1287], [1995, 1259], [2076, 725]], "atoms_Å": "Mo 0.000 0.000 0.000; C 1.695 -0.723 -0.566; O 2.738 -1.161 -0.782; C 1.045 1.572 0.363; O 1.696 2.487 0.605; N 0.067 -0.492 1.721; O 0.404 -0.795 2.799"}}, {"species": "MeCp", "name": "methylcyclopentadienyl radical", "formula": "C6H7", "smiles": "CC1=CC=C[CH]1", "spin": "doublet", "⟨S²⟩_in_ωB97M-V": 0.765}], "notes_on_the_results": {"doubts": ["The reaction energy by ωB97M(2) lies 39 kJ/mol outside the range of ωB97M-V, PBE0-D3(BJ) and r²SCAN-D4. Either side may be wrong, as where one determinant describes a species badly.", "CCSD(T) is unsure for Mo(CO)2(NO), whose T1 diagnostic is 0.048.", "The DFT code warned of Mo(CO)2(NO) in CCSD(T) (reference not lowest), so that method's value is less sure."]}, "run_times": ["search over shapes, conformers and spins, with the learned potential OrbMol-v2, 3 runs (7 to 20 atoms): 31 to 182 s each on 4 vCPUs (AMD EPYC).", "PBE0-D3(BJ) relaxations and vibrations, in the DFT code (20 atoms): 2,057 s on 8 vCPUs (AMD EPYC).", "single points in four functionals, with PBE0's charges and bond orders, in the DFT code (20 atoms): 233 s on 8 vCPUs (AMD EPYC).", "PBE0-D3(BJ) relaxations and vibrations, in the DFT code, 2 runs (7 to 13 atoms): 57 to 2,492 s each on 4 vCPUs (AMD EPYC).", "single points in four functionals, with PBE0's charges and bond orders, in the DFT code, 2 runs (7 to 13 atoms): 67 to 97 s each on 4 vCPUs (AMD EPYC).", "PBE0 single points without and with spin–orbit coupling, in the DFT code (20 atoms): 16 s on 8 vCPUs (AMD EPYC).", "CCSD(T) in a triple-zeta basis, and MP2 in a quadruple-zeta one, in the DFT code (20 atoms): 41 s on one H200.", "PBE0 single points without and with spin–orbit coupling, in the DFT code, 2 runs (7 to 13 atoms): 19 to 39 s each on 4 vCPUs (AMD EPYC).", "CCSD(T) in a triple-zeta basis, and MP2 in a quadruple-zeta one, in the DFT code, 3 runs (7 to 13 atoms): 118 to 914 s each on 16 vCPUs (AMD EPYC).", "PBE0-D3(BJ) single points of the two unrelaxed fragments, in the DFT code (7 atoms): 10 s on 8 vCPUs (AMD EPYC)."]}